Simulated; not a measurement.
{"formula": "BaCuSeF", "space_group": "P4/nmm", "property": "relaxed structure and ground state", "method": {"name": "r²SCAN+rVV10", "program": "dft", "in_general": "The crystal is relaxed with density functional theory in a plane-wave PAW code, using r²SCAN+rVV10, with spin. That is r²SCAN, a meta-GGA functional, with the nonlocal rVV10 term for dispersion forces. DFT starts from a learned potential's guess (PET-MAD or PET-OMat) where that lies near the starting structure, and from the starting structure too where the guess goes far. A few collinear magnetic orders are tried wherever a moment survives, and the relaxation keeps the starting symmetry unless such an order lowers it. All this is at 0 K, for perfectly ordered crystals, without zero-point energy, spin–orbit coupling or a Hubbard U."}, "values": {"volume_Å3_per_atom": 20.05, "density_g_per_cm3": 6.19, "formation_energy_eV_per_atom": -2.278, "cohesive_energy_eV_per_atom": 4.76, "band_gap_eV": 1.69, "least_direct_gap_eV": 1.69, "magnetic_order": "none"}, "structure": {"origin_choice": 2, "cell": {"a": 4.2, "c": 9.093}, "sites": [["Ba", "2c", 0.25, 0.25, 0.3283], ["Cu", "2a", 0.75, 0.25, 0], ["Se", "2c", 0.25, 0.25, 0.8473], ["F", "2b", 0.75, 0.25, 0.5]], "relaxed_in": "r²SCAN+rVV10", "starting_structure": "a calculated one from the Materials Project", "before_relaxation": {"space_group": "P4/nmm", "origin_choice": 2, "cell": {"a": 4.264, "c": 9.247}, "sites": [["Ba", "2c", 0.25, 0.25, 0.3276], ["Cu", "2a", 0.75, 0.25, 0], ["Se", "2c", 0.25, 0.25, 0.8488], ["F", "2b", 0.75, 0.25, 0.5]]}}, "notes_on_the_results": {"notes": ["Relaxed BaCuSeF: space group P4/nmm, 8 atoms in the primitive cell, 20.05 Å³ per atom, 6.19 g/cm³", "Neighbours: Ba has 4 F at 2.62 Å and 4 Se at 3.37 Å [BaF₄Se₄ square antiprism]. Cu has 4 Se at 2.52 Å and 4 Cu at 2.97 Å [CuSe₄ tetrahedron]. Se has 4 Cu at 2.52 Å and 4 Ba at 3.37 Å. F has 4 Ba at 2.62 Å. The shortest Ba–Cu distance is 3.65 Å.", "Formation energy: −2.278 eV per atom, from bcc Ba (space group Im-3m), fcc Cu (space group Fm-3m), trigonal Se (space group P3_121) and F₂ molecules.", "Magnetism: no moments survive from a start with parallel spins.", "Band gap (r²SCAN+rVV10): 1.69 eV, direct, at Γ."]}, "run_times": {"this_calculation": ["r²SCAN+rVV10 single point, 2 runs (8 atoms): 7 s (256 k-points) and 12 s (64 k-points, spin-polarised) on 4 vCPUs (Intel Xeon).", "r²SCAN+rVV10 relaxation (8 atoms, 64 k-points, 6 steps): 11 s on 4 vCPUs (Intel Xeon Platinum 8488C).", "r²SCAN+rVV10 single point with band energies, 2 runs (8 atoms, 64 k-points): 8 s (bands at 3 k-points) and 12 s (bands at 58 k-points) on 4 vCPUs (Intel Xeon).", "Together these used 3.3 vCPU-minutes."]}}